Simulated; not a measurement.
{"formula": "Cs2KTiF6", "space_group": "Immm", "property": "phonon spectrum", "method": {"name": "harmonic phonons by finite displacements in r²SCAN+U", "program": "Our DFT code for the forces and phonopy 4.13 for the interpolation, with our own scripts for the force constants and sums", "known_error": "In our tests of r²SCAN, 11 of 136 crystals with a measured structure had an imaginary mode, and in 7 crystals whose lowest mode was at 20i to 73i cm⁻¹, VASP's lay within 9 cm⁻¹ of it."}, "notes": ["The force constants are from frozen waves at 5 distinct wavevectors, on a superlattice that is at least 12 Å across.", "The LO–TO splitting is from Born charges and ε∞ found by perturbation theory in our DFT code with PBEsol+U, on the crystal as relaxed in PBEsol+U, with a U of 4 eV on Ti, so the longitudinal modes and the highest frequency are less sure than the rest.", "The optical frequencies at Γ are without the shift of the longitudinal modes.", "The zone's boundary is listed only where a wave doubles the cell.", "A negative frequency is an imaginary one.", "Wavevectors q are in the reciprocal axes of the conventional cell.", "The remaining notes are on the crystal's structure and ground state.", "In our tests on five chlorides and bromides, the gap in r²SCAN with a U was up to 1.5 eV too narrow. We have tested no fluoride, whose gap may be several eV too narrow.", "r²SCAN+U can choose the wrong magnetic order, or give one to a crystal that really has none.", "A U can give moments to a compound with one d electron that really has none, as it does the metal SrVO₃, and VO₂, whose ions really pair.", "With a U, an order of the d orbitals can distort a crystal far more than it really does."], "caution": "Some of these results are doubtful; see the notes after them.", "values": {"has_imaginary_modes": true, "most_imaginary_frequency_cm-1": -24, "most_imaginary_at": "q = (0, 1/2, 1/2)", "highest_frequency_cm-1": 556, "optical_frequencies_at_gamma_cm-1": [54, 58, 63, 63, 63, 67, 78, 82, 82, 126, 138, 143, 156, 163, 164, 167, 174, 211, 233, 258, 267, 269, 398, 460, 468, 491, 516], "highest_longitudinal_frequency_at_gamma_cm-1": 556, "frequencies_at_zone_boundary_cm-1": {"q = (0, 1/2, 1/2)": [-24, 50, 52, 54, 60, 64, 69, 74, 77, 96, 97, 126, 133, 146, 150, 158, 162, 163, 167, 174, 218, 247, 251, 262, 279, 400, 465, 465, 514, 546], "q = (1/2, 0, 1/2)": [-12, 51, 52, 55, 60, 64, 64, 72, 83, 94, 98, 128, 133, 140, 157, 158, 160, 162, 167, 192, 208, 242, 257, 260, 275, 400, 460, 488, 514, 530], "q = (0, 0, 1)": [49, 50, 52, 59, 60, 63, 70, 72, 79, 81, 82, 89, 106, 142, 149, 159, 163, 164, 164, 166, 202, 256, 261, 270, 291, 429, 469, 482, 491, 514], "q = (1/2, 1/2, 0)": [50, 51, 51, 60, 60, 60, 67, 70, 72, 82, 87, 104, 147, 149, 158, 161, 166, 169, 176, 226, 227, 254, 265, 271, 290, 410, 460, 475, 506, 512]}, "dispersion_cm-1": {"(ζ, 0, 0)": {"ζ = 0": [0, 0, 0, 54, 58, 63, 63, 63, 67, 78, 82, 102, 126, 138, 149, 156, 163, 164, 174, 202, 211, 233, 264, 267, 269, 398, 460, 491, 516, 533], "ζ = 5/12*": [-28, 37, 58, 59, 62, 63, 65, 69, 80, 81, 92, 117, 130, 147, 157, 159, 164, 166, 173, 183, 208, 235, 261, 270, 274, 402, 463, 488, 514, 526], "ζ = 1/2*": [-26, 43, 57, 57, 63, 66, 68, 71, 81, 85, 93, 120, 125, 149, 157, 160, 163, 167, 168, 183, 206, 236, 261, 271, 277, 404, 466, 488, 514, 521], "ζ = 1": [49, 50, 52, 59, 60, 63, 70, 72, 79, 81, 82, 89, 106, 142, 149, 159, 163, 164, 164, 166, 202, 256, 261, 270, 291, 429, 469, 482, 491, 514]}, "(0, ζ, 0)": {"ζ = 0": [0, 0, 0, 54, 58, 63, 63, 63, 67, 82, 82, 100, 126, 140, 143, 156, 163, 167, 174, 200, 211, 233, 258, 269, 272, 398, 460, 468, 516, 556], "ζ = 5/12*": [-36, 40, 56, 58, 61, 63, 68, 71, 75, 82, 95, 115, 136, 148, 151, 158, 162, 168, 172, 174, 218, 236, 252, 275, 276, 402, 464, 465, 515, 548], "ζ = 1/2*": [-34, 45, 55, 56, 63, 64, 69, 74, 77, 84, 96, 118, 133, 148, 151, 159, 161, 169, 169, 171, 218, 237, 252, 277, 278, 404, 465, 466, 514, 543], "ζ = 1": [49, 50, 52, 59, 60, 63, 70, 72, 79, 81, 82, 89, 106, 142, 149, 159, 163, 164, 164, 166, 202, 256, 261, 270, 291, 429, 469, 482, 491, 514]}, "(0, 0, ζ)": {"ζ = 0": [0, 0, 0, 54, 58, 63, 63, 63, 67, 78, 82, 103, 126, 138, 143, 156, 164, 167, 174, 197, 211, 233, 258, 267, 272, 398, 468, 491, 516, 524], "ζ = 1/2*": [33, 35, 58, 59, 61, 61, 62, 69, 74, 76, 81, 106, 127, 141, 146, 160, 164, 165, 166, 170, 207, 245, 260, 268, 277, 407, 468, 491, 509, 516], "ζ = 1": [49, 50, 52, 59, 60, 63, 70, 72, 79, 81, 82, 89, 106, 142, 149, 159, 163, 164, 164, 166, 202, 256, 261, 270, 291, 429, 469, 482, 491, 514]}}, "density_of_states": {"bin_width_cm-1": 40, "percent_of_modes": [3, 25, 11, 12, 13, 7, 10, 1, 0, 1, 2, 5, 7, 2], "percent_imaginary": 0.7}, "mean_frequency_cm-1": null, "zero_point_energy_meV_per_atom": null, "vibrational_entropy_J_per_K_mol_atoms": null, "isochoric_heat_capacity_J_per_K_mol_atoms": null}, "structure": {"cell": {"a": 6.371, "b": 6.472, "c": 9.158}, "sites": [["Cs", "4i", 0, 0, 0.2513], ["K", "2b", 0, 0.5, 0.5], ["Ti", "2d", 0.5, 0, 0.5], ["F", "4j", 0.5, 0, 0.2803], ["F", "8n", 0.2142, 0.2798, 0]], "relaxed_in": "r²SCAN+U (U = 1.4 eV on Ti)", "starting_structure": "a measured one from the Crystallography Open Database"}, "ground_state": {"method": "r²SCAN+U", "program": "our DFT code", "energy_above_hull_meV_per_atom": 0, "magnetic_order": "ferromagnetic", "kind_of_order_is_decided_in_this_method": false}, "notes_on_the_results": {"notes": ["There are imaginary modes at 2 of the 5 wavevectors that were calculated. The lowest calculated mode is 24i cm⁻¹ at q = (0, 1/2, 1/2). It has 59% of its kinetic energy on Cs and 38% on F, and moves the atoms mostly along a. F moves furthest. So the crystal would probably distort at 0 K, unless zero-point motion prevents it. Heat can make such a structure stable, which harmonic phonons can't show. The interpolation between the waves goes down to 35i cm⁻¹, which may be its own error.", "The sums over the modes don't count as values, since they need every mode to be real. With every imaginary mode, which is 0.7% of all, taken as a real one of the same size, the sums over the zone give a mean frequency of 191 cm⁻¹, a zero-point energy of 35.6 meV per atom, and at 298 K an entropy of 35.6 and a heat capacity of 22.6 J/(K·mol of atoms). The lowest gap in the spectrum runs from 291 to 398 cm⁻¹.", "The forces are those of its calculated ferromagnetic order at 0 K.", "Its d or f orbitals are ordered, and how its modes split depends on which of their states the search found.", "The dispersion's lines are in the reciprocal axes of the conventional cell, and run from Γ up to the wave that doubles the primitive cell. A point with * is interpolated, which is least sure for the lowest branches, and can make a real mode imaginary. At ζ = 0 the longitudinal modes have their shift for that direction. A mode with * that lies below the lowest calculated one may be the interpolation's own error. Here the interpolation may well make the lowest modes too soft.", "The remaining notes are on the crystal's structure and ground state.", "The crystal's relaxation began in space group Fm-3m with 10 atoms in the primitive cell, and didn't keep that symmetry.", "The magnetic order is undecided, since the lowest states are too close to rank with confidence."]}, "run_times": {"this_property": ["Our DFT code, r²SCAN+U single point (10 atoms, 128 k-points, spin-polarised): 14 s on 4 vCPUs (AMD EPYC).", "Our DFT code, r²SCAN+U single point, 48 runs (spin-polarised): from 20 s (10 atoms, 128 k-points) to 58 s (20 atoms, 64 k-points) on 16 vCPUs (AMD EPYC), summing to 32 min.", "Our DFT code, PBEsol+U single point, 4 runs (10 atoms, spin-polarised): from 5 s (3×3×3 k-mesh, light settings) to 7 s (48 k-points) on 4 vCPUs (AMD EPYC), summing to 25 s.", "Our DFT code, PBEsol+U search for the lowest filling of the orbitals, 2 runs (10 atoms, 16 k-points, spin-polarised, light settings): 4 to 21 s each on 4 vCPUs (AMD EPYC).", "Our DFT code, PBEsol+U relaxation (10 atoms, 48 k-points, spin-polarised, 7 steps): 13 s on 4 vCPUs (AMD EPYC).", "Our DFT code, PBEsol+U relaxation (10 atoms, 192 k-points, spin-polarised, 2 steps): 9 s on 16 vCPUs (AMD EPYC).", "Our DFT code, PBEsol+U single point with band energies (10 atoms, 192 k-points, bands at 76 k-points, spin-polarised): 11 s on 16 vCPUs (AMD EPYC).", "Our DFT code, PBEsol+U single point with band energies (10 atoms, 192 k-points, bands at 4 k-points, spin-polarised): 14 s on 4 vCPUs (AMD EPYC).", "Our DFT code, PBEsol+U DFPT permittivity and Born charges with their ground state (10 atoms, 48 k-points, further k-points of its own for the field's response, spin-polarised): 29 s on 16 vCPUs (AMD EPYC).", "phonopy, phonon spectrum and thermal properties from given force constants (10 atoms): 3 s on 4 vCPUs (AMD EPYC).", "phonopy, phonon density of states from given force constants (10 atoms): 3 s on 4 vCPUs (AMD EPYC).", "phonopy, phonon dispersion from given force constants (10 atoms): 2 s on 4 vCPUs (AMD EPYC).", "Together these used 8.9 vCPU-hours."]}}